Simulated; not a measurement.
{"material": "amorphous Ta₈₉Al₆Zr₅ oxide", "nominal_atomic_percent": {"Al": 1.76, "O": 70.72, "Ta": 26.06, "Zr": 1.46}, "how_its_cells_were_made": "The learned potential PET-MAD-S 1.6 cooled 6 melts of about 101 atoms (starting temperature 3900 to 4500 K) at 87 to 98 K/ps, with its pressure corrected to DFT's, to 45% of their starting temperature, and then to 300 K in a few ps. VASP, in r²SCAN+rVV10 without spin, then relaxed each glass's atoms and volume at 0 K. Springs kept the hot anions from pairing. So fast a quench leaves more disorder than a real glass has, and the composition may really crystallise or unmix.", "cell": "Number 2 of 6. One cell's values scatter about the glass's.", "atoms_in_the_cell": {"Al": 2, "O": 72, "Ta": 26, "Zr": 2}, "structure": {"method": "A learned potential's quench, last relaxed in r²SCAN+rVV10 by our DFT code.", "cubic_cell_side_angstrom": 11.135, "positions_angstrom": {"Al": [[10.47, 4.63, 10.04], [0.69, 9.2, 6.94]], "O": [[1.26, 8.89, 10.07], [6.52, 10.74, 4.94], [5.78, 7.31, 1.85], [2.07, 3.62, 1.96], [2.9, 3.26, 8.14], [8.19, 10.74, 6.61], [8.53, 2.77, 2.14], [7.32, 9.89, 2.78], [10.97, 10.54, 7.66], [7.15, 11.0, 8.83], [6.61, 6.95, 10.39], [8.17, 3.65, 5.53], [9.65, 1.65, 7.33], [9.16, 6.38, 7.28], [2.38, 1.47, 5.71], [4.14, 6.63, 4.18], [3.86, 6.6, 9.61], [8.86, 7.97, 0.13], [1.02, 8.95, 2.64], [10.33, 2.87, 4.19], [3.51, 5.8, 6.65], [9.54, 8.87, 3.14], [9.0, 8.62, 5.81], [9.55, 0.86, 9.91], [2.36, 9.62, 6.66], [1.6, 5.63, 8.38], [9.2, 3.64, 10.65], [5.31, 4.56, 8.17], [6.51, 1.64, 3.25], [10.33, 6.33, 9.61], [6.91, 8.04, 4.74], [4.76, 1.22, 9.72], [0.74, 4.65, 11.02], [1.08, 6.63, 5.9], [5.9, 4.04, 0.88], [3.33, 8.6, 0.88], [10.57, 4.68, 5.96], [5.53, 9.26, 10.25], [7.16, 1.57, 0.0], [9.21, 0.32, 1.59], [9.23, 9.2, 9.13], [10.64, 9.59, 0.5], [1.35, 2.05, 10.49], [2.55, 3.99, 4.7], [10.66, 5.0, 2.33], [1.99, 11.06, 0.9], [10.8, 2.16, 1.2], [0.29, 9.05, 5.25], [3.9, 1.03, 3.34], [0.12, 7.92, 7.99], [3.27, 5.74, 1.2], [10.66, 4.19, 8.34], [7.61, 10.06, 0.06], [1.47, 6.46, 3.42], [4.68, 3.51, 2.97], [4.83, 10.45, 7.58], [6.6, 2.02, 7.19], [5.11, 3.45, 5.54], [2.53, 0.67, 8.51], [0.61, 7.21, 0.71], [4.7, 0.96, 5.82], [9.8, 6.6, 4.3], [7.02, 8.18, 7.95], [0.9, 1.07, 3.01], [4.62, 9.46, 3.55], [7.41, 4.89, 3.33], [3.5, 2.09, 0.66], [5.36, 11.07, 1.2], [9.42, 0.19, 4.27], [3.67, 4.03, 10.3], [6.69, 5.8, 6.13], [7.99, 3.99, 8.05]], "Ta": [[3.04, 2.18, 9.67], [6.31, 0.25, 6.86], [0.01, 6.0, 7.45], [1.6, 1.76, 1.27], [3.76, 2.38, 4.72], [2.62, 5.8, 5.01], [3.17, 0.1, 6.89], [9.41, 3.45, 6.99], [1.59, 9.23, 0.86], [10.21, 1.46, 3.06], [6.05, 0.14, 10.51], [5.53, 0.03, 3.05], [8.28, 9.88, 4.6], [9.33, 11.09, 8.21], [9.02, 1.96, 0.21], [3.95, 3.96, 1.15], [8.92, 9.55, 1.39], [1.1, 5.51, 1.47], [10.66, 8.15, 10.06], [7.79, 7.3, 6.51], [6.69, 3.43, 2.48], [7.35, 8.52, 9.87], [0.07, 7.86, 3.92], [3.46, 5.14, 8.5], [5.43, 7.81, 3.57], [6.44, 4.01, 6.81]], "Zr": [[4.72, 7.43, 0.03], [9.41, 4.7, 3.97]]}}, "density": {"method": "The volume that VASP's r²SCAN+rVV10 gave after the learned potential's quench.", "known_error": "It was 4% from the measured density (root mean square) in 45 oxide glasses and dense films.", "g_per_cm3": 7.33}, "thermal_conductivity": {"method": "Calculated by the harmonic theory of Allen and Feldman, in r²SCAN+rVV10 without spin, by our plane-wave PAW DFT code. That relaxed the cell's atoms again at its volume, to 0.003 eV/Å, and found its force constants by perturbation theory, at 500 eV and Γ. They were interpolated to 4×4×4 wavevectors, with the long-ranged forces of the Born charges. A mode's diffusivity sums its couplings to the others by the heat flux, and we gave that sum's delta function a Gaussian's standard deviation of 1.1 meV, which is four spacings of the lower half of the modes. The modes have Bose–Einstein statistics, and the structure is frozen at every temperature. Anharmonicity, the long free paths of sound waves, any electrons' heat and a film's interfaces are left out.", "known_error": "It usually reads low, and it failed its check on films. For about 55 bulk oxide glasses at room temperature, it gave a median 0.8 of the measured value, and 0.65 to 1.1 for eight in ten. About a quarter of those were measured as diffusivities, which we multiplied by our own heat capacities. For 19 oxide and nitride films the median was 0.8 too, but that range was 0.5 to 1.6, and it predicted the changes between one laboratory's films no better than assuming none. In–Zn and In–Ga–Zn oxides read 0.45 to 0.75, and no oxide of Hf or Zr could be checked. Other temperatures are nearly unchecked, and the cold values can be much lower still, as Si₃N₄'s was at 100 K.", "at_300_k_w_per_m_k": 0.677, "along_x_y_and_z_at_300_k_w_per_m_k": [0.628, 0.698, 0.707], "by_temperature_w_per_m_k": {"100 K": 0.342, "150 K": 0.465, "200 K": 0.556, "250 K": 0.625, "300 K": 0.677, "400 K": 0.747, "500 K": 0.788, "600 K": 0.814}}, "dielectric_response": {"method": "Perturbation theory in r²SCAN+rVV10 by our DFT code, on a shifted 2×2×2 mesh, with the ions' part from the harmonic modes at Γ. One soft mode can dominate that part in a cell.", "known_error": "These weren't themselves checked against measurements. In 356 oxide cells both constants were a median 2% above those of a method in VASP, whose static constant erred by about 25% against measured oxides. That one was 1.6 to 1.8 times too high for five of nine films with much La or Zr, and only 0.4 to 0.6 of the four highest measured constants, those of Nb₂O₅, SrTa₂O₆, LaLuO₃ and a bismuth borate.", "electronic_dielectric_constant": 4.21, "static_dielectric_constant": 20.3, "mean_born_charges_e": {"Al": 3.52, "O": -2.4, "Ta": 5.94, "Zr": 5.84}}, "run_times": ["r²SCAN+rVV10 relaxation, perturbation theory with a field and Allen–Feldman sums in our DFT code (102 atoms): 595 s on 16 vCPUs (AMD EPYC)."]}